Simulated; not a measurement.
{"material": "amorphous In₆₄Zn₂₁Ga₉Sn₆ oxide", "family": "amorphous oxide semiconductors", "design": {"base": "In", "second": "Ga", "second_percent": 9, "third": "Sn", "third_percent": 6, "fourth": "Zn", "fourth_percent": 21}, "nominal_atomic_percent": {"Ga": 3.71, "In": 26.39, "O": 58.76, "Sn": 2.47, "Zn": 8.66}, "method": "The learned potential PET-MAD-S 1.6 cooled 6 melts of about 100 atoms (starting temperature 3000 to 3400 K) at 65 to 200 K/ps, with its pressure corrected to DFT's, to 45% of their starting temperature, and then to 300 K in a few ps. r²SCAN+rVV10 then relaxed each glass's atoms and volume at 0 K. Springs kept the hot anions from pairing. So fast a quench leaves more disorder than a real glass has, and the composition may really crystallise or unmix. VASP then calculated the cells in r²SCAN+rVV10 at one k-point, without spin. A cell counts as relaxed if no force is over 0.15 eV/Å. A learned potential proposes how the ions follow a strain or a field, and directions in which it slides are pinned. That can leave one cell's modulus a fifth too high. The moduli are Voigt's averages, an upper bound. Neighbours are counted within 1.32 times the cation's usual distance to its three nearest anions, and their means are over the cations. The mean bond length averages each kind of bond's median. The formation energy is from the elements' crystals and molecules, whose runs had their own cutoff and k-meshes, with no correction. The electrons' responses are plain r²SCAN's. ε∞ is from our DFT code, by perturbation theory on a 3×3×3 mesh, with the cells as VASP had relaxed them. The ions' part of κ is VASP's, with Born charges from a finite field at one k-point. The spectrum is VASP's, of independent electrons on a 3×3×3 mesh, with the empty bands raised by HSE06's shift. Tauc's line is fitted where α is 30,000 to 200,000 per cm, and no gap is given where it ends well below the cells' lowest transitions. The index is at 633 nm, from our DFT code's ε∞, with that spectrum's dispersion.", "check_against_measurements": {"summary": "Against measurements on dense films and bulk glasses of oxides and oxynitrides, this method's mean error, and its root-mean-square error in a change, were: density 1% low and 5% (45 cases); Young's modulus 18% low and 21% (29 cases); index 1% high and 3% (34 cases); dielectric constant κ 3% low and 37% (76 cases); Tauc gap 13% low and 23% (31 cases, and 1 with no value). Over amorphous materials of all sorts, they were 1% high and 2% for 50 bond lengths, and 1% high and 13% for 53 coordination numbers. No formation energy or thermal conductivity was compared. Those cases had ε∞ from VASP's finite field at one k-point, so the index and κ with our DFT code's ε∞ haven't been compared with measurements.", "properties": {"density": {"bar": "met", "least_change_taken_as_resolved": "12%"}, "Young's modulus": {"bar": "missed, with an error in a change of 21% (23% among films), against a bar of 11% and 64% for predicting no change", "least_change_taken_as_resolved": "26%"}, "refractive index": {"bar": "missed, with an error in a change of 4.1% among films, against a bar of 3.5% and 19% for predicting no change", "least_change_taken_as_resolved": "7%"}, "dielectric constant κ": {"bar": "missed, with an error in a change of 37% (45% among films), against a bar of 15% and 90% for predicting no change", "least_change_taken_as_resolved": "57%"}, "mean bond length": {"bar": "missed, with an error in a change of 2.7% among films, against a bar of 2% and 22% for predicting no change", "least_change_taken_as_resolved": "4%"}, "mean coordination number": {"bar": "missed, with an error in a change of 13% (15% among films), against a bar of 10% and 69% for predicting no change", "least_change_taken_as_resolved": "17%"}}}, "density_g_per_cm3": {"mean": 6.557, "standard_error": 0.052, "cells": 6}, "youngs_modulus_gpa": {"mean": 114.776, "standard_error": 4.361, "cells": 6}, "refractive_index": {"mean": 2.171, "standard_error": 0.012, "cells": 4}, "static_dielectric_constant": {"mean": 14.961, "standard_error": 0.528, "cells": 4}, "mean_coordination": {"mean": 5.34, "standard_error": 0.05, "cells": 6}, "mean_bond_length_angstrom": {"mean": 2.111, "standard_error": 0.003, "cells": 6}, "formation_energy_ev_per_atom": {"mean": -1.769, "standard_error": 0.004, "cells": 6}, "reuss_lower_bound_on_youngs_modulus_gpa": 107.099, "neighbours": {"Ga": {"O": {"number": 4.5, "median_distance_angstrom": 1.899}}, "In": {"O": {"number": 5.684, "median_distance_angstrom": 2.165}}, "O": {"Ga": {"number": 0.281, "median_distance_angstrom": 1.899}, "In": {"number": 2.551, "median_distance_angstrom": 2.165}, "Sn": {"number": 0.239, "median_distance_angstrom": 2.057}, "Zn": {"number": 0.676, "median_distance_angstrom": 2.017}}, "Sn": {"O": {"number": 5.6, "median_distance_angstrom": 2.057}}, "Zn": {"O": {"number": 4.577, "median_distance_angstrom": 2.017}}}, "notes_on_the_results": {"remarks": ["1 of the 6 melts showed Bragg peaks at first, and ended amorphous only when cooled again, faster.", "HSE06's highest filled and lowest empty levels at Γ, which may be a defect's, lie 2.13, 1.99, 2.10, 2.09 eV apart in the cells. It puts the six levels on each side of the gap 1.13 eV further apart, on average, than r²SCAN does.", "No Tauc gap is given, since the fitted line ends below the cells' lowest transitions.", "The cells' own indices are 2.154, 2.198, 2.183, 2.149, and those cells' mean density is 6.528 g/cm³."]}, "run_times": ["r²SCAN response to a field in our DFT code, 4 runs (97 to 102 atoms): 29 to 30 s each on one H100."]}